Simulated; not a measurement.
{"formula": "Hf2(CN2)N2", "space_group": "P-3m1", "property": "surface energy and band edges", "of": {"face": "(1 0 -1 0)", "termination": "half a plane of CN2, with HfN at 1.02 Å beneath it as cut"}, "method": {"name": "r²SCAN on a slab, with HSE06 for the band edges that are marked so", "program": "dft", "known_error": "In our tests on ten faces, ionisation energies were on average 0.4 eV off in HSE06 and 0.8 in r²SCAN, and up to 1.1 and 1.7 too low (MgO), and seven faces' affinities 0.3 and 0.4 eV off on average, and up to 0.9 and 1.2; the surface energy is untested."}, "notes": ["The band edges are the crystal's own, and leave out the face's states in the gap.", "The cut leaves half of one plane on each side, and a face that ends in a whole plane can have very different values.", "The cut breaks 17.7 Hf–N (2.08 to 2.51 Å) and 3.5 Hf–Hf (3.33 Å) bonds per nm², for the two new faces together.", "The slab is bare and stoichiometric. A learned potential (PET-OMat) chose its cut and starting positions, from which r²SCAN relaxed it, with its middle held. A reconstruction may have been missed.", "The values leave out spin–orbit coupling.", "The remaining notes are on the crystal's structure and ground state.", "The gap in r²SCAN is typically 20 to 30% too narrow, by our tests."], "structure": {"cell": {"a": 3.515, "c": 8.04}, "sites": [["Hf", "2d", "1/3", "2/3", 0.3358], ["C", "1a", 0, 0, 0], ["N", "2c", 0, 0, 0.1524], ["N", "2d", "1/3", "2/3", 0.6057]], "relaxed_in": "r²SCAN", "starting_structure": "a calculated one, made by putting other elements into a structure from the Materials Project or the Crystallography Open Database and relaxing it with the learned potential PET-OMat", "slab": {"atoms": 84, "thickness_A": 18.3, "surface_cell": {"a": 7.03, "b": 8.04, "gamma": 90.0}}}, "values": {"surface_energy_J_per_m2": 1.44, "ionisation_energy_eV": 5.29, "electron_affinity_eV": 2.48, "ionisation_energy_hse06_eV": 5.71, "electron_affinity_hse06_eV": 2.17, "gap_at_face_eV": 2.12, "empty_surface_states_below_conduction_bottom_eV": 0.68, "tensile_surface_stress_averaged_over_directions_N_per_m": 1.2, "outer_atoms_move_out_from_slab_middle_A": {"C": -0.32, "N": {"least": -0.69, "greatest": 0.03}}}, "ground_state": {"method": "r²SCAN", "program": "dft", "energy_above_hull_meV_per_atom": 0, "magnetic_order": "none"}, "run_times": {"this_property": ["The learned potential PET-OMat, first guess at the structure, which DFT may not use (7 atoms): 12 s on 4 vCPUs (AMD EPYC).", "The learned potential PET-OMat, screening and relaxations of candidate slabs, 3 runs (at most 128 atoms): from 33 s (1 face) to 11 min (13 faces) on 16 vCPUs (AMD EPYC), summing to 14 min.", "r²SCAN relaxation in a fixed cell, 4 runs (cell with vacuum, 8 steps): from 11 s (28 atoms, 10 k-points) to 55 s (84 atoms, 6 k-points) on 16 vCPUs (AMD EPYC), summing to 2.1 min.", "r²SCAN relaxation in a fixed cell, 2 runs (25 k-points, cell with vacuum): 8 s (21 atoms, 2 steps) and 11 s (14 atoms, 5 steps) on 4 vCPUs (AMD EPYC).", "r²SCAN single point, 9 runs: from 5 s (7 atoms, 108 k-points) to 47 s (56 atoms, 4 k-points, cell with vacuum) on 4 vCPUs (AMD EPYC), summing to 2.3 min.", "r²SCAN single point, 3 runs (cell with vacuum): from 19 s (42 atoms, 18 k-points) to 25 s (84 atoms, 9 k-points) on 16 vCPUs (AMD EPYC), summing to 63 s.", "r²SCAN single point with band energies, 2 runs (cell with vacuum): 38 s (42 atoms, 18 k-points, bands at 38 k-points) and 91 s (84 atoms, 9 k-points, bands at 16 k-points) on 16 vCPUs (AMD EPYC).", "r²SCAN single point with band energies, 3 runs: from 5 s (7 atoms, 72 k-points, bands at 1 k-point) to 19 s (21 atoms, 36 k-points, bands at 19 k-points, cell with vacuum) on 4 vCPUs (AMD EPYC), summing to 30 s.", "HSE06 single point with band energies (7 atoms, 144 k-points, bands at 1 k-point): 11 s on 16 vCPUs (AMD EPYC).", "HSE06 single point, 3 runs (cell with vacuum): from 18 s (14 atoms, 16 k-points) to 15 min (56 atoms, 4 k-points) on 16 vCPUs (AMD EPYC), summing to 20 min.", "Together these used 11 vCPU-hours.", "These runs were for 3 cuts of its faces together."]}}